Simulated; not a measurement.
{"formula": "SrSe", "space_group": "Fm-3m", "property": "an insulator's gap by self-consistent GW, with excitons in the screening", "method": {"name": "QSGW with the vertex, starting from the crystal as relaxed in r²SCAN+rVV10", "program": "VASP 6.6.1; our DFT code", "as_run": ["QSGW with the vertex, by VASP on top of our DFT code's G₀W₀, on the structure that r²SCAN+rVV10 relaxed in our DFT code, without spin–orbit coupling or phonons. Starting from HSE06, the levels and orbitals are iterated in both G and the screening, first plainly and then with the attraction between electrons and holes in the screening."], "by_quantity": ["band gap, least direct gap: QSGW with the vertex"], "in_general": "Quasiparticle self-consistent GW, with a vertex that adds the attraction between electrons and holes to its screening, and so removes most of plain QSGW's excess. A like method missed measured gaps by 0.3 eV on average over 101 crystals (Großmann and colleagues, 2025). Spin–orbit coupling and phonons, which both narrow gaps, are left out. Our DFT code calculates the first step and VASP the further cycles. Our own scripts extrapolate the first step in plane waves and k-points, add the cycles' change, corrected for their coarse mesh, and interpolate onto denser bands.", "caveats": ["The vertex's step is from 16 k-points, with 7 filled bands and 76 empty ones. The numerical error is about ±0.12 eV, its largest part from the vertex's bands and cycles."]}, "notes": ["QSGW with the vertex, by VASP on top of our DFT code's G₀W₀, on the structure that r²SCAN+rVV10 relaxed in our DFT code, without spin–orbit coupling or phonons. Starting from HSE06, the levels and orbitals are iterated in both G and the screening, first plainly and then with the attraction between electrons and holes in the screening.", "The attraction between electrons and holes makes the electrons screen more strongly, and that is what narrows the gap."], "values": {"band_gap_by_QSGW_with_the_vertex_in_eV": 4.13, "least_direct_gap_by_QSGW_with_the_vertex_in_eV": 4.79}, "structure": {"cell": {"a": 6.242}, "sites": [["Sr", "4a", 0, 0, 0], ["Se", "4b", 0.5, 0.5, 0.5]], "relaxed_in": "r²SCAN+rVV10", "starting_structure": "a measured one from the Crystallography Open Database"}, "notes_on_the_results": {"notes": ["Band gap by QSGW with the vertex: 4.13 eV, indirect, from Γ to X. The least direct gap is 4.79 eV, at X.", "Between the two edge states HSE06 gives a gap of 3.06 eV, one step of GW from it gives 4.17, QSGW gives 4.61 and QSGW with the vertex gives 4.13."], "on_the_method": {"uncertainty_of_the_calculation": {"band gap": "0.12 eV"}}}, "run_times": {"this_calculation": ["Our DFT code, G₀W₀@HSE06 quasiparticle energies with their ground state, 2 runs (2 atoms, 151 bands, 100 eV screening cutoff): 45 s (128 k-points) and 52 s (4×4×4 k-mesh) on 4 vCPUs (Intel Xeon).", "Our DFT code, G₀W₀@r²SCAN quasiparticle energies with their ground state, 4 runs (2 atoms, 2×2×2 k-mesh): from 4 s (151 bands, 100 eV screening cutoff) to 10 min (2,043 bands, 600 eV screening cutoff) on 4 vCPUs (Intel Xeon), summing to 14 min.", "Our DFT code, r²SCAN+rVV10 single point with band energies (2 atoms, 5×5×5 k-mesh, bands at 3 k-points): 2 s on 4 vCPUs (Intel Xeon)."]}}